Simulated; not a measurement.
{"formula": "Bi2O2(SeO3)", "space_group": "Aem2", "property": "band gap under pressure", "method": {"name": "r²SCAN+rVV10, from cells of slightly less and more volume with the shape and atoms relaxed, at 0 K", "program": "dft", "known_error": "In our tests of r²SCAN on nine mostly stiff crystals without moments, the gap's dE/d ln V was on average 1.0 eV from the measured one and its dE/dP 7 meV per GPa, though a soft crystal's error per GPa can be many times that."}, "notes": ["Its molecules, chains or layers are only weakly bound to one another, so the modulus, and any slope per GPa, is rough.", "The slopes leave out spin–orbit coupling, which can change them.", "The remaining notes are on the crystal's structure and ground state.", "Without spin–orbit coupling, a wide gap in r²SCAN+rVV10 of an oxide of Bi is typically within about 10% of the measured edge of absorption.", "With spin–orbit coupling a gap in r²SCAN+rVV10 is usually too narrow, so it needn't be nearer the real one than the gap without."], "caution": "The crystal's structure or ground state is in some doubt; see the notes after the results.", "structure": {"cell": {"a": 11.325, "b": 16.244, "c": 5.475}, "sites": [["Bi", "4c", 0.1193, 0.25, 0], ["Bi", "4c", 0.379, 0.25, 0.4682], ["Bi", "8d", 0.1113, 0.0851, 0.4653], ["Se", "8d", 0.3599, 0.0852, 0.9533], ["O", "4a", 0, 0, 0.2499], ["O", "4c", 0.2045, 0.25, 0.3635], ["O", "8d", 0.0109, 0.1625, 0.1958], ["O", "8d", 0.2301, 0.0549, 0.0796], ["O", "8d", 0.3029, 0.1565, 0.7524], ["O", "8d", 0.4221, 0.1452, 0.1732]], "relaxed_in": "r²SCAN+rVV10", "starting_structure": "a measured one from the Crystallography Open Database"}, "values": {"gap_slope_with_pressure_meV_per_GPa": null, "gap_slope_with_log_volume_eV": null, "least_direct_gap_slope_with_log_volume_eV": 5.69, "hydrostatic_bulk_modulus_GPa": 50.2}, "ground_state": {"method": "r²SCAN+rVV10", "program": "dft", "energy_above_hull_meV_per_atom": 0, "band_gap_eV": 3.32, "band_gap_with_spin_orbit_eV": 2.98, "magnetic_order": "none"}, "notes_on_the_results": {"notes": ["With 2% less and more volume (steps of 0.02 in ln V), and the shape and atoms relaxed, the pressure changes by +1.08 and −0.93 GPa, which is a bulk modulus of 50.2 GPa. Each 1% of volume changes a by 0.47%, b by 0.31% and c by 0.22%.", "The r²SCAN+rVV10 gap changes by −115 meV when squeezed and by +57 meV when stretched. Those make no single slope, as the bottom of the conduction bands moves to another k-point when stretched. The squeezed side alone gives a dE/d ln V of 5.76 eV and the stretched side 2.86, and neither counts as a result.", "The least direct gap changes by −117 meV when squeezed and by +111 meV when stretched, so its dE/d ln V is 5.69 eV and its dE/dP is −113.4 meV per GPa.", "The remaining notes are on the crystal's structure and ground state.", "The ground state's band edges weren't searched for again with spin–orbit coupling, so its gap with that may be too wide."]}, "run_times": {"this_property": ["r²SCAN+rVV10 relaxation in a fixed cell, 6 runs (32 atoms, 96 k-points): from 75 s (1 step) to 10 min (7 steps) on 16 vCPUs, summing to 42 min.", "r²SCAN+rVV10 single point with band energies, 3 runs (32 atoms, 24 k-points): from 19 s (bands at 17 k-points) to 57 s (bands at 22 k-points) on 16 vCPUs (AMD EPYC), summing to 2.0 min.", "Together these used 12 vCPU-hours."]}}